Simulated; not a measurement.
{"formula": "Na3SrEu2Sb2As", "space_group": "Amm2", "property": "plasma frequency and Fermi velocity", "method": {"name": "r²SCAN+rVV10", "program": "The DFT code and BoltzTraP2 26.3.1", "known_error": "In our tests on 28 metals, its plasma frequencies missed the measured ones by 13% in the median and were mostly too high, most of all in the magnets Fe and FeSn, at 1.7 and 2.6 times the measured."}, "notes": ["These are the figures of the magnetic order that is given, and can change much with that order.", "The remaining notes are on the crystal's structure and ground state.", "r²SCAN can make the volume of a compound of divalent Eu 5% too small."], "caution": "Some of these results are doubtful; see the notes after them.", "values": {"plasma_frequency_eV": null, "rms_fermi_velocity_1e5_m_per_s": null, "resistivity_times_mean_free_path_1e-16_ohm_m2": null, "spin_polarisation_of_current_percent": null}, "structure": {"cell": {"a": 4.711, "b": 13.92, "c": 7.981}, "sites": [["Na", "2a", 0, 0, 0], ["Na", "4d", 0, 0.1171, 0.352], ["Sr", "2b", 0.5, 0, 0.6402], ["Eu", "4e", 0.5, 0.2005, 0.0361], ["Sb", "4d", 0, 0.1688, 0.7369], ["As", "2b", 0.5, 0, 0.2295]], "relaxed_in": "r²SCAN+rVV10", "starting_structure": "a calculated one from the Open Quantum Materials Database"}, "ground_state": {"method": "r²SCAN+rVV10", "program": "dft", "energy_above_hull_meV_per_atom": 26, "magnetic_order": "ferromagnetic", "kind_of_order_is_decided_in_this_method": false}, "notes_on_the_results": {"notes": ["BoltzTraP2 interpolated the bands from 6717 irreducible k-points. The sums over the Fermi surface are at 300 K, without spin–orbit coupling. The plasma frequency is Drude's, unscreened. All electrons are taken to have one mean free path λ, which isn't calculated. Correlations that make electrons heavier are left out. The figures below failed a check, so they are only a guide, and aren't given as values.", "The plasma frequency is 0.30 eV along a, 0.07 along c and 0.07 along b, with a root mean square of 0.18. The root-mean-square velocity is 2.26 × 10⁵ m/s.", "The resistivity times λ is 1800 × 10⁻¹⁶ Ω m² along a, 15000 along c and 21000 along b, with a harmonic mean of 4400. A product of over 999 isn't given as a value, since it is only rough, and the k-mesh's noise can make it far too low.", "The mean plasma frequency is 0.18 eV for the majority spin and 0.00 eV for the minority spin, which add in squares. In these sums the two spins have 0.01 and 0.00 states per eV and atom. With one relaxation time, the current's spin polarisation is 100%, in favour of the majority spin.", "With under 0.02 states per eV and atom at the Fermi level the sums are unsure, since the k-meshes may miss or misjudge such small pockets of carriers. The valence and conduction bands overlap by next to nothing, if at all, so the number of carriers depends strongly on the temperature.", "A plasma frequency under 0.2 eV may be mostly the k-mesh's noise.", "r²SCAN+rVV10 puts europium's filled 4f states too high, so the real crystal may be a semiconductor, with no Fermi surface.", "The remaining notes are on the crystal's structure and ground state.", "The magnetic order is undecided, since the lowest states are too close to rank with confidence.", "r²SCAN puts europium's filled 4f states too high, which often closes a gap, and then makes its magnetic order unreliable. In that functional the crystal's electrons nearly fill whole bands, so the real one may well be a semiconductor.", "Spin–orbit coupling takes the ground state's density of states at the Fermi level from 0.01 to 0.09 per eV per atom.", "r²SCAN+rVV10 can choose the wrong magnetic order in a metal."]}, "run_times": {"this_property": ["r²SCAN+rVV10 single point with band energies, 23 runs (9 atoms, 360 k-points, spin-polarised): from 51 s (bands at 384 k-points) to 3.2 min (bands at 746 k-points) on 16 vCPUs, summing to 41 min.", "BoltzTraP2, band interpolation and Boltzmann transport, 5 runs (9 atoms): from 4 s (16 bands, 60 irreducible k-points) to 43 s (17 bands, 2,445 irreducible k-points) on 4 vCPUs (AMD EPYC), summing to 66 s.", "BoltzTraP2, band interpolation and Boltzmann transport (9 atoms, 17 bands, 6,717 irreducible k-points): 2.9 min on 32 vCPUs (AMD EPYC).", "Together these used 13 vCPU-hours."]}}